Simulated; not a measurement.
{"formula": "SrRuO3", "space_group": "R-3c", "property": "magnetic ground state among collinear orders", "method": {"name": "r²SCAN", "program": "dft", "known_error": "On oxides and halides that come out as metals without a U in our tests, it told rightly whether a magnet has a net moment or is an antiferromagnet in 25 of 44, and gave moments to 32 of 38 that have no magnetic order. Its competing phases and elements may have used one too. Put on one zero, their energies agreed within 0.13 meV per atom in nine of ten, but about one magnetic run in fifty ended in another state."}, "notes": ["The moments are spins alone, and a site's is that within a sphere whose radius is about 0.4 of its atom's shortest bond. That holds only a third to three quarters of a 4d or 5d ion's spin.", "Without a U, r²SCAN can turn an insulating oxide or halide with moments into a metal.", "r²SCAN can give a metal moments that are too large, or that the real one lacks, and can choose the wrong order."], "caution": "Some of these results are doubtful; see the notes after them.", "values": {"magnetic_order": "ferromagnetic", "kind_of_order_is_decided_in_this_method": true, "net_moment_μB_per_formula_unit": 2.0, "magnetisation_T": 0.38, "site_moments_μB": {"Ru": 1.13, "O": 0.17}, "spin_polarisation_at_fermi_level_percent": -100, "whole_band_gap_of_the_insulating_spin_eV": 0.7, "list_of_orders": [{"order": "parallel spins", "energy_meV_per_magnetic_atom": 0}, {"order": "spins opposed in 1/6 of the Ru–Ru pairs at 3.93 Å and 1/3 at 5.52 Å", "energy_meV_per_magnetic_atom": 36}, {"order": "spins opposed in 1/3 of the Ru–Ru pairs at 3.93 Å and 2/3 at 5.52 Å", "energy_meV_per_magnetic_atom": 83}, {"order": "spins opposed in half of the Ru–Ru pairs at 3.93 Å and all at 5.52 Å", "energy_meV_per_magnetic_atom": 104}, {"order": "spins opposed in all of the Ru–Ru pairs at 3.93 Å and none at 5.52 Å", "energy_meV_per_magnetic_atom": 248}]}, "measured": ["Measured on SrRuO3 (Pnma): ordered moment 1.4 μB (for Ru, at a low temperature, by neutron diffraction, on a powder).", "Measured on SrRuO3 (orthorhombic, Pnma): saturation magnetisation 0.25 T (0 K).", "Measured on SrRuO3 (orthorhombic): saturation moment per atom 0.28 μB (low temperature).", "Measured on SrRuO3 (GdFeO3-type orthorhombic perovskite, Pnma): saturation moment per atom 0.32 μB (approximate).", "Measured on SrRuO3 (perovskite): saturation moment per atom 0.32 μB (approximate, ground state)."], "structure": {"cell": {"a": 5.598, "c": 13.414}, "sites": [["Sr", "6a", 0, 0, 0.25], ["Ru", "6b", 0, 0, 0], ["O", "18e", 0.447, 0, 0.25]], "relaxed_in": "r²SCAN", "starting_structure": "a calculated one from the Open Quantum Materials Database"}, "ground_state": {"method": "r²SCAN", "program": "dft", "energy_above_hull_meV_per_atom": 0}, "notes_on_the_results": {"notes": ["By their coarse meshes of k-points, the list's energies can be several meV off.", "The polarisation is averaged over about 0.1 eV, and is negative since it favours the minority spin.", "The pairs that O bridges at over 140° are Ru–O–Ru at 3.93 Å (163°).", "This is the lowest state found from eight collinear starts. The list's distances and energies, per Ru, are from rougher runs with fewer k-points, on the structure relaxed from parallel spins. With the two compared states relaxed and with the full k-points, the best other state of short period lies 81 meV per Ru higher. An order that turns over less often, as with two layers up and two down, lies closer to parallel spins, at +33 meV per Ru with the full k-points, but isn't counted as the best other state. The list leaves out further states, from +105 up.", "The Ru ions lie on a symmetry axis and, by a rough count from the net moment, may have their d level partly filled, and no run started from a Jahn–Teller distortion that alternates from ion to ion. So r²SCAN could have missed a gap that needs such a distortion, or an order of the orbitals or charges.", "It is a half-metal, with its gap in the majority spin.", "The ground state leaves out spin–orbit coupling, which is strong on Ru, and can change or remove the moments, and with them the order and any gap."]}}